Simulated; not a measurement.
{"formula": "CrTa2O5N", "space_group": "Cmmm", "property": "electric field gradients and quadrupole couplings", "method": {"name": "r²SCAN+U (U = 1 eV on Cr)", "program": "dft", "known_error": "In our tests on 74 crystals, none a known magnet or with a U, 83 quadrupole couplings lay typically 10% from the measured ones, but small ones can be far off, and in four salts with nearly degenerate d orbitals Fe's Mössbauer splittings were mostly 1.6 to 3 times too large."}, "notes": ["The gradients are for atoms at rest. Vzz is the tensor's principal value of largest size. A coupling is the size of eQVzz/h, for the isotope's tabulated quadrupole moment Q (Stone, IAEA, INDC(NDS)-0833, 2021). A site's number counts its element's sites in the structure's order.", "Spin–orbit coupling is left out, which can move the gradients at and beside Ta. In our tests it moved some heavy elements' by next to nothing, and Bi's in Bi₂Se₃ by over half.", "The gradients are those of the magnetic state, whose order, uneven filling of the orbitals or slight distortion can give a site a gradient or an asymmetry that the structure's symmetry forbids. Where it makes a site's atoms differ, the largest is given. An NQR line leaves out the hyperfine field of that order, which would split it.", "The remaining notes are on the crystal's structure and ground state.", "In our tests on oxides, the gap in r²SCAN with a U missed measured ones by 0.5 eV on average, and was about as often too wide as too narrow.", "r²SCAN+U can choose the wrong magnetic order, or give one to a crystal that really has none."], "caution": "Some of these results are doubtful; see the notes after them.", "values": {"sites": {"Cr1": {"Vzz_1e21_V_per_m2": 2.5, "asymmetry": 0.25, "isotope": "53Cr", "quadrupole_coupling_size_MHz": 9.08, "highest_NQR_line_MHz": 4.58}, "Cr2": {"Vzz_1e21_V_per_m2": -7.78, "asymmetry": 0.06, "isotope": "53Cr", "quadrupole_coupling_size_MHz": 28.2, "highest_NQR_line_MHz": 14.1}, "Ta1": {"Vzz_1e21_V_per_m2": -18.5, "asymmetry": 0.62, "isotope": "181Ta", "quadrupole_coupling_size_MHz": 1417, "highest_NQR_line_MHz": 291}, "Ta2": {"Vzz_1e21_V_per_m2": 14.6, "asymmetry": 0.22, "isotope": "181Ta", "quadrupole_coupling_size_MHz": 1116, "highest_NQR_line_MHz": 238}, "O1": {"Vzz_1e21_V_per_m2": 4.57, "asymmetry": 0.9, "isotope": "17O", "quadrupole_coupling_size_MHz": 2.83, "highest_NQR_line_MHz": 0.761}, "O2": {"Vzz_1e21_V_per_m2": -4.07, "asymmetry": 0.95, "isotope": "17O", "quadrupole_coupling_size_MHz": 2.52, "highest_NQR_line_MHz": 0.671}, "O3": {"Vzz_1e21_V_per_m2": -3.51, "asymmetry": 0.89, "isotope": "17O", "quadrupole_coupling_size_MHz": 2.17, "highest_NQR_line_MHz": 0.584}, "N": {"Vzz_1e21_V_per_m2": -2.3, "asymmetry": 0.46, "Vzz_axis": "along c", "isotope": "14N", "quadrupole_coupling_size_MHz": 1.14, "highest_NQR_line_MHz": 0.982}}}, "structure": {"cell": {"a": 6.605, "b": 6.653, "c": 9.197}, "sites": [["Cr", "2a", 0, 0, 0], ["Cr", "2c", 0.5, 0, 0.5], ["Ta", "4k", 0, 0, 0.3434], ["Ta", "4l", 0, 0.5, 0.1679], ["O", "4i", 0, 0.3048, 0], ["O", "8n", 0, 0.3052, 0.3271], ["O", "8o", 0.1987, 0, 0.1631], ["N", "4h", 0.1968, 0, 0.5]], "relaxed_in": "r²SCAN+U (U = 1 eV on Cr)", "starting_structure": "a calculated one from the Alexandria database"}, "ground_state": {"method": "r²SCAN+U", "program": "dft", "energy_above_hull_meV_per_atom": 44, "magnetic_order": "antiferromagnetic"}, "notes_on_the_results": {"notes": ["By Löwdin's projections, N's p orbital along the axis of Vzz holds 1.45 electrons, and the two across it 1.37 each on average. These counts move charge from anions to cations, so they compare only between sites with like neighbours, and to about 0.03 electron. In our tests an imbalance of under 0.2 electron followed the gradient poorly.", "Where the asymmetry is near 1, Vzz's sign and axis say little.", "The remaining notes are on the crystal's structure and ground state.", "In rougher runs, whose k-points may differ, another magnetic order lies only 2.5 meV per Cr above the one that is given, and has a gap in r²SCAN+U that is about 0.5 eV narrower."]}, "run_times": {"this_property": ["r²SCAN+U single point with electric field gradients (36 atoms, 96 k-points, spin-polarised): 54 s on 16 vCPUs (AMD EPYC).", "r²SCAN+U single point (36 atoms, 96 k-points, spin-polarised): 69 s on 16 vCPUs (AMD EPYC).", "Together these used 33 vCPU-minutes."]}}